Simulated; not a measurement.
{"formula": "CsTl2In3Br6", "space_group": "C2/m", "property": "electric field gradients and quadrupole couplings", "method": {"name": "r²SCAN+rVV10", "program": "dft", "known_error": "In our tests on 74 crystals, 83 quadrupole couplings of various elements lay typically 10% from the measured ones, and within 25% four times in five, though small ones can be far off."}, "notes": ["The gradients are for atoms at rest. Vzz is the tensor's principal value of largest size. A coupling is the size of eQVzz/h, for the isotope's tabulated quadrupole moment Q (Stone, IAEA, INDC(NDS)-0833, 2021). A site's number counts its element's sites in the structure's order.", "Spin–orbit coupling is left out, which can move the gradients at and beside Tl and In. In our tests it moved some heavy elements' by next to nothing, and Bi's in Bi₂Se₃ by over half.", "We haven't compared a gradient at Tl with measurement, so the known error doesn't cover it.", "The remaining notes are on the crystal's structure and ground state.", "Without spin–orbit coupling, the gap in r²SCAN+rVV10 of a halide of Tl or Pb is typically about 10% too narrow.", "With spin–orbit coupling a gap in r²SCAN+rVV10 is usually too narrow, so it needn't be nearer the real one than the gap without."], "caution": "Some of these results are doubtful; see the notes after them.", "structure": {"cell": {"a": 16.89, "b": 5.619, "c": 8.257, "beta": 91.37}, "sites": [["Cs", "2a", 0, 0, 0], ["Tl", "4i", 0.3361, 0, 0.5382], ["In", "2c", 0, 0, 0.5], ["In", "4i", 0.3217, 0, 0.0671], ["Br", "4i", 0.1694, 0, 0.744], ["Br", "4i", 0.171, 0, 0.2604], ["Br", "4i", 0.507, 0, 0.7329]], "relaxed_in": "r²SCAN+rVV10", "starting_structure": "a calculated one from the Alexandria database"}, "values": {"sites": {"Cs": {"Vzz_1e21_V_per_m2": -0.95, "asymmetry": 0.83, "isotope": "133Cs", "quadrupole_coupling_size_MHz": 0.079, "highest_NQR_line_MHz": 0.016}, "Tl": {"Vzz_1e21_V_per_m2": 1.49, "asymmetry": 0.78}, "In1": {"Vzz_1e21_V_per_m2": 1.8, "asymmetry": 0.62, "isotope": "115In", "quadrupole_coupling_size_MHz": 33.6, "highest_NQR_line_MHz": 5.41}, "In2": {"Vzz_1e21_V_per_m2": -2.97, "asymmetry": 0.35, "isotope": "115In", "quadrupole_coupling_size_MHz": 55.5, "highest_NQR_line_MHz": 9.16}, "Br1": {"Vzz_1e21_V_per_m2": -5.34, "asymmetry": 0.75, "Vzz_axis": "towards a neighbouring Tl", "isotope": "79Br", "quadrupole_coupling_size_MHz": 39.8, "highest_NQR_line_MHz": 21.7}, "Br2": {"Vzz_1e21_V_per_m2": 7.97, "asymmetry": 0.45, "Vzz_axis": "towards a neighbouring In", "isotope": "79Br", "quadrupole_coupling_size_MHz": 59.5, "highest_NQR_line_MHz": 30.7}, "Br3": {"Vzz_1e21_V_per_m2": 5.99, "asymmetry": 0.39, "Vzz_axis": "along its bonds to In and Tl", "isotope": "79Br", "quadrupole_coupling_size_MHz": 44.7, "highest_NQR_line_MHz": 22.9}}}, "ground_state": {"method": "r²SCAN+rVV10", "program": "dft", "energy_above_hull_meV_per_atom": 38, "magnetic_order": "none"}, "notes_on_the_results": {"notes": ["By Löwdin's projections, Br1's p orbital along the axis of Vzz holds 1.80 electrons, and the two across it 1.77 each on average; Br2's p orbital along the axis of Vzz holds 1.73 electrons, and the two across it 1.80 each on average; Br3's p orbital along the axis of Vzz holds 1.75 electrons, and the two across it 1.80 each on average. These counts move charge from anions to cations, so they compare only between sites with like neighbours, and to about 0.03 electron. In our tests an imbalance of under 0.2 electron followed the gradient poorly.", "Where the asymmetry is near 1, Vzz's sign and axis say little.", "The remaining notes are on the crystal's structure and ground state.", "The crystal's relaxation moved far from the starting structure."]}, "run_times": {"this_property": ["r²SCAN+rVV10 single point with electric field gradients (12 atoms, 120 k-points): 15 s on 16 vCPUs (Intel Xeon).", "r²SCAN+rVV10 single point (12 atoms, 120 k-points): 20 s on 16 vCPUs (Intel Xeon).", "Together these used 9.3 vCPU-minutes."]}}